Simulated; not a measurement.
{"material": "amorphous Al₀.₉Si₀.₁O₁.₅₅ on Ge", "family": "amorphous insulators on silicon, germanium and other cubic channels", "design": {"channel": "Ge", "host": "Al", "guest": "Si", "share": 0.1, "nitrogen": 0}, "what": "one periodic stack of amorphous Al₀.₉Si₀.₁O₁.₅₅ and Ge(001), with two interfaces", "formula": "Al54Ge88O109Si6", "method": "A stack is periodic, with two abrupt interfaces on Ge(001), and has no native oxide, interlayer, hydrogen or fixed charge. The insulator has just enough extra anions to take the electrons of the faces' cut bonds. The insulator was melted and quenched between the faces by the learned potential PET-MAD, with every mass set to 25 u, under restraints that keep the channel whole, its back bonds free of anions, the anions apart and the film unpolarised. Then r²SCAN relaxed it for up to about eight steps at one k-point, with the channel's inner planes held, and lined up the two sides by the potentials at their atoms. The insulator's edges are medians over 6 cells of the glass alone, which PET-MAD quenched and r²SCAN relaxed. They are from PBE0 with 1/ε∞ of exact exchange, in one snapshot of PET-MAD's zero-point and 300 K vibrations. The channel's edges are HSE06's at r²SCAN's lattice, with the valence edge raised as spin–orbit coupling raises r²SCAN's. The code is our DFT code, but for the channel's lattice and spin–orbit shift and the glass's ε∞, which are VASP's.", "check_against_measurements": {"summary": "This method failed its check, against internal photoemission from one group on 12 channels and photoemission from seven groups on silicon. Between channels, a change in the insulator's conduction edge over the channel's valence edge was 0.68 eV off (root mean square), where 0.5 was allowed and predicting no change gives 0.70. A change of insulator was 0.69 eV off for electrons, against 0.64, and 0.87 for holes, against 0.92. Without silica, both were about twice as far off as predicting no change. Against internal photoemission, the conduction edges of insulators other than silica lay 0.5 eV too low on silicon, on average, and 0.5 eV too high on germanium. Barriers for holes were 0.7 eV too high on average, and Al₂O₃'s and HfO₂'s on silicon 0.9 to 2.3 eV too high. Nine of the alloy channels weren't compared, SiGe among them. The channel's gap, which the barrier for electrons subtracts, is unchecked, as are the density, the permittivity and the bonds.", "properties": {}}, "caveats": ["The potential feels no long-range field, and it sets where the ions near the interface end up, and so the interface's dipole. Melting eight pairs again in r²SCAN moved their mean barriers by up to 0.7 eV, and the standard errors leave that out.", "A stack has a gap if r²SCAN gives it over 0.3 eV at its one k-point. The others are averaged in, and the mean is unsound if they are the majority.", "By our own rule, a cell is partly crystallised if its cations' strongest Bragg peak is over half a perfect crystal's. Glassy ones have 0.15 to 0.4 of it, and some lie between.", "The hybrid's gaps of these glasses can miss those of real films by about 2 eV either way. Silica's is 9.9 eV against a measured 8.9 (Afanas'ev and Stesmans, 2000)."], "against_photoemission": "This very pair wasn't compared. In the check's Al₂O₃ on Ge, the insulator's conduction edge over the channel's valence edge is 0.58 eV above one group's measured value, and the barrier for holes is 0.48 eV above what follows from that group's gap of the insulator. This design may miss by another amount.", "this_stack": {"electron_barrier_ev": 1.946, "hole_barrier_ev": 4.937, "r2scan_gap_at_one_k_point_ev": 0.628}, "mean_of_all_stacks": {"electron_barrier_ev": 2.883, "hole_barrier_ev": 3.999, "percent_with_a_gap": 90.0}, "partly_crystallised": false, "strongest_bragg_peak_of_the_cations": 0.162, "mean_atom_of_the_channel_faces": {"bonds_to_insulator_anions": 2.0, "bonds_to_insulator_cations": 0.0, "bonds_along_the_face": 0.0, "share_with_under_four_bonds": 0.0}, "largest_force_left_ev_angstrom": 0.126, "quench_ps": 14.1, "structure_from_learned_potential": {"lattice_angstrom": [[11.361, 0.0, 0.0], [0.0, 11.361, 0.0], [0.0, 0.0, 32.096]], "sites_fractional": [["Ge", 0.9546, 0.9901, 0.4538], ["Ge", 0.2679, 0.2823, 0.4371], ["Ge", 0.0145, 0.524, 0.4336], ["Ge", 0.2222, 0.7209, 0.4511], ["Ge", 0.5099, 0.0184, 0.4366], ["Ge", 0.7168, 0.2255, 0.4449], ["Ge", 0.4797, 0.4865, 0.4488], ["Ge", 0.7699, 0.7704, 0.4345], ["Ge", 0.1306, 0.3867, 0.3932], ["Ge", 0.3746, 0.135, 0.3961], ["Ge", 0.1208, 0.8831, 0.4091], ["Ge", 0.3721, 0.6276, 0.4026], ["Ge", 0.6229, 0.3815, 0.4022], ["Ge", 0.868, 0.1291, 0.4008], ["Ge", 0.6249, 0.8808, 0.3951], ["Ge", 0.884, 0.6396, 0.3915], ["Ge", 0.0004, 0.2509, 0.3558], ["Ge", 0.2468, 0.0001, 0.3578], ["Ge", 0.0129, 0.7647, 0.3536], ["Ge", 0.2574, 0.5085, 0.3525], ["Ge", 0.504, 0.2568, 0.3541], ["Ge", 0.7529, 0.0031, 0.3533], ["Ge", 0.4979, 0.7494, 0.3558], ["Ge", 0.7514, 0.5023, 0.3557], ["Ge", 0.125, 0.125, 0.3097], ["Ge", 0.375, 0.375, 0.3097], ["Ge", 0.125, 0.625, 0.3097], ["Ge", 0.375, 0.875, 0.3097], ["Ge", 0.625, 0.125, 0.3097], ["Ge", 0.875, 0.375, 0.3097], ["Ge", 0.625, 0.625, 0.3097], ["Ge", 0.875, 0.875, 0.3097], ["Ge", 0.0, 0.0, 0.2655], ["Ge", 0.25, 0.25, 0.2655], ["Ge", 0.0, 0.5, 0.2655], ["Ge", 0.25, 0.75, 0.2655], ["Ge", 0.5, 0.0, 0.2655], ["Ge", 0.75, 0.25, 0.2655], ["Ge", 0.5, 0.5, 0.2655], ["Ge", 0.75, 0.75, 0.2655], ["Ge", 0.125, 0.375, 0.2212], ["Ge", 0.375, 0.125, 0.2212], ["Ge", 0.125, 0.875, 0.2212], ["Ge", 0.375, 0.625, 0.2212], ["Ge", 0.625, 0.375, 0.2212], ["Ge", 0.875, 0.125, 0.2212], ["Ge", 0.625, 0.875, 0.2212], ["Ge", 0.875, 0.625, 0.2212], ["Ge", 0.0, 0.25, 0.177], ["Ge", 0.25, 0.0, 0.177], ["Ge", 0.0, 0.75, 0.177], ["Ge", 0.25, 0.5, 0.177], ["Ge", 0.5, 0.25, 0.177], ["Ge", 0.75, 0.0, 0.177], ["Ge", 0.5, 0.75, 0.177], ["Ge", 0.75, 0.5, 0.177], ["Ge", 0.125, 0.125, 0.1327], ["Ge", 0.375, 0.375, 0.1327], ["Ge", 0.125, 0.625, 0.1327], ["Ge", 0.375, 0.875, 0.1327], ["Ge", 0.625, 0.125, 0.1327], ["Ge", 0.875, 0.375, 0.1327], ["Ge", 0.625, 0.625, 0.1327], ["Ge", 0.875, 0.875, 0.1327], ["Ge", 0.0082, 0.989, 0.0859], ["Ge", 0.2549, 0.2439, 0.0884], ["Ge", 0.0002, 0.5049, 0.0876], ["Ge", 0.2556, 0.7402, 0.0856], ["Ge", 0.4962, 0.0051, 0.0883], ["Ge", 0.7623, 0.2373, 0.0893], ["Ge", 0.5129, 0.4921, 0.0895], ["Ge", 0.7577, 0.7487, 0.0857], ["Ge", 0.1267, 0.3705, 0.0487], ["Ge", 0.3803, 0.13, 0.0402], ["Ge", 0.1244, 0.8562, 0.0387], ["Ge", 0.3876, 0.6039, 0.0437], ["Ge", 0.6508, 0.373, 0.0479], ["Ge", 0.8755, 0.1071, 0.0415], ["Ge", 0.6283, 0.8865, 0.0463], ["Ge", 0.8935, 0.6324, 0.0363], ["Ge", 0.0025, 0.2452, 0.0041], ["Ge", 0.273, 0.972, 0.999], ["Ge", 0.9825, 0.7786, 0.9741], ["Ge", 0.2533, 0.477, 0.0013], ["Ge", 0.5293, 0.2582, 0.0021], ["Ge", 0.7134, 0.0284, 0.9948], ["Ge", 0.5383, 0.7265, 0.0087], ["Ge", 0.8051, 0.4568, 0.0007], ["O", 0.9596, 0.9391, 0.9522], ["O", 0.9178, 0.4361, 0.4614], ["O", 0.7464, 0.497, 0.9516], ["O", 0.8867, 0.1493, 0.6621], ["O", 0.582, 0.3317, 0.8103], ["Al", 0.6286, 0.6638, 0.8492], ["Al", 0.2223, 0.4362, 0.8699], ["O", 0.9256, 0.439, 0.8964], ["O", 0.6668, 0.4726, 0.6087], ["Al", 0.3508, 0.6498, 0.8673], ["Al", 0.1409, 0.283, 0.5247], ["Al", 0.8078, 0.04, 0.5444], ["O", 0.1905, 0.4649, 0.7546], ["O", 0.9923, 0.7968, 0.724], ["O", 0.7064, 0.6079, 0.8916], ["O", 0.7863, 0.6827, 0.7534], ["O", 0.7301, 0.637, 0.6639], ["Al", 0.045, 0.4029, 0.7496], ["Al", 0.8737, 0.3689, 0.5062], ["O", 0.2873, 0.6456, 0.5925], ["Al", 0.9859, 0.2993, 0.9153], ["Al", 0.8551, 0.8219, 0.7419], ["O", 0.7116, 0.6701, 0.4691], ["Al", 0.7196, 0.4271, 0.8112], ["O", 0.9372, 0.0618, 0.5095], ["O", 0.8564, 0.9308, 0.8668], ["O", 0.3435, 0.5007, 0.8318], ["O", 0.5442, 0.7436, 0.9491], ["Al", 0.9619, 0.4357, 0.5804], ["Si", 0.4358, 0.0709, 0.8969], ["O", 0.085, 0.7687, 0.5833], ["Al", 0.0688, 0.0356, 0.5394], ["O", 0.1917, 0.61, 0.9836], ["Al", 0.0252, 0.654, 0.6168], ["O", 0.4377, 0.1417, 0.5536], ["Al", 0.1992, 0.6691, 0.9345], ["Al", 0.5908, 0.1127, 0.5732], ["O", 0.7172, 0.3644, 0.8653], ["O", 0.6282, 0.1524, 0.9824], ["O", 0.8413, 0.8943, 0.5629], ["O", 0.1202, 0.5231, 0.8321], ["Al", 0.4524, 0.4138, 0.8031], ["O", 0.1919, 0.9136, 0.8039], ["O", 0.8159, 0.923, 0.7831], ["Al", 0.5876, 0.9528, 0.6503], ["O", 0.5237, 0.1557, 0.8705], ["O", 0.5027, 0.887, 0.6909], ["O", 0.6763, 0.0782, 0.6624], ["O", 0.1587, 0.1546, 0.5555], ["O", 0.6109, 0.1181, 0.461], ["O", 0.0563, 0.1926, 0.9536], ["O", 0.4921, 0.689, 0.8659], ["O", 0.9955, 0.342, 0.7979], ["O", 0.4225, 0.9389, 0.471], ["Al", 0.3722, 0.0162, 0.5876], ["O", 0.7463, 0.1317, 0.8304], ["O", 0.8988, 0.5636, 0.611], ["O", 0.088, 0.5283, 0.5824], ["Al", 0.4333, 0.752, 0.7095], ["O", 0.5519, 0.7442, 0.7466], ["O", 0.1171, 0.2255, 0.6538], ["O", 0.3593, 0.2854, 0.7941], ["Al", 0.9708, 0.8746, 0.5931], ["Si", 0.4323, 0.8298, 0.9347], ["O", 0.3908, 0.8743, 0.9812], ["O", 0.2515, 0.373, 0.5463], ["O", 0.2904, 0.7427, 0.5026], ["Al", 0.2587, 0.3142, 0.6542], ["O", 0.7208, 0.9816, 0.9431], ["O", 0.669, 0.6433, 0.001], ["O", 0.513, 0.0144, 0.6093], ["O", 0.3286, 0.0597, 0.8611], ["O", 0.7335, 0.3346, 0.6735], ["O", 0.7738, 0.258, 0.4946], ["Al", 0.6413, 0.2331, 0.8501], ["O", 0.5975, 0.5224, 0.7156], ["Al", 0.064, 0.2025, 0.7911], ["Al", 0.7372, 0.0634, 0.7823], ["O", 0.2037, 0.9929, 0.9514], ["O", 0.7603, 0.1426, 0.583], ["Al", 0.6434, 0.6211, 0.7541], ["Al", 0.0738, 0.6727, 0.7194], ["O", 0.5234, 0.5451, 0.4971], ["O", 0.3855, 0.1424, 0.9359], ["O", 0.1386, 0.2561, 0.7456], ["O", 0.9236, 0.7832, 0.6341], ["O", 0.345, 0.8894, 0.5576], ["O", 0.066, 0.0272, 0.8793], ["Al", 0.898, 0.6164, 0.7863], ["Al", 0.8, 0.3003, 0.723], ["O", 0.1263, 0.9085, 0.5216], ["O", 0.9116, 0.35, 0.9757], ["O", 0.8296, 0.4601, 0.5471], ["O", 0.8591, 0.5119, 0.8236], ["Al", 0.2654, 0.6098, 0.646], ["O", 0.7907, 0.1433, 0.7372], ["O", 0.2556, 0.4566, 0.6337], ["O", 0.364, 0.8469, 0.7517], ["Al", 0.7775, 0.4695, 0.8986], ["O", 0.4952, 0.3445, 0.9585], ["Al", 0.6195, 0.6576, 0.5108], ["Al", 0.2387, 0.5003, 0.5789], ["Al", 0.7006, 0.6562, 0.9462], ["O", 0.3769, 0.6273, 0.685], ["O", 0.5535, 0.7905, 0.5273], ["O", 0.7095, 0.6798, 0.5573], ["Al", 0.6736, 0.4931, 0.6678], ["O", 0.0264, 0.0212, 0.594], ["Al", 0.9076, 0.0885, 0.8547], ["Al", 0.3654, 0.2756, 0.5662], ["O", 0.2558, 0.0032, 0.6214], ["O", 0.2582, 0.3757, 0.9597], ["O", 0.9924, 0.5577, 0.7463], ["O", 0.1135, 0.6128, 0.4653], ["O", 0.8496, 0.878, 0.4648], ["O", 0.1937, 0.6984, 0.7551], ["Al", 0.2289, 0.568, 0.7949], ["O", 0.0641, 0.7369, 0.9303], ["O", 0.9286, 0.7494, 0.8135], ["O", 0.2528, 0.5633, 0.8993], ["Al", 0.7991, 0.0499, 0.693], ["Si", 0.978, 0.2634, 0.6609], ["Al", 0.9942, 0.4342, 0.8449], ["Al", 0.8328, 0.9021, 0.9223], ["O", 0.7674, 0.395, 0.7611], ["Al", 0.209, 0.8047, 0.5505], ["Al", 0.1616, 0.1164, 0.6114], ["O", 0.4111, 0.4793, 0.7565], ["Al", 0.7805, 0.7758, 0.6542], ["O", 0.6736, 0.8484, 0.6216], ["O", 0.5976, 0.0153, 0.7674], ["O", 0.4777, 0.938, 0.9064], ["O", 0.3733, 0.3759, 0.4629], ["O", 0.0029, 0.3366, 0.5362], ["O", 0.3031, 0.2266, 0.6135], ["Al", 0.5221, 0.9014, 0.7493], ["Si", 0.5515, 0.3862, 0.6095], ["O", 0.6556, 0.9945, 0.5417], ["Al", 0.7696, 0.5605, 0.5824], ["O", 0.9547, 0.3326, 0.7058], ["O", 0.0998, 0.3409, 0.8777], ["Si", 0.8281, 0.8417, 0.8271], ["O", 0.8252, 0.758, 0.9433], ["O", 0.3382, 0.3401, 0.6997], ["Al", 0.3203, 0.209, 0.8397], ["Al", 0.7381, 0.2089, 0.6337], ["O", 0.1743, 0.2285, 0.4762], ["Al", 0.0697, 0.0415, 0.9339], ["O", 0.5115, 0.4308, 0.6552], ["O", 0.7005, 0.7894, 0.8337], ["O", 0.7882, 0.8928, 0.6972], ["O", 0.3206, 0.7597, 0.9139], ["Si", 0.2555, 0.8043, 0.7838], ["Al", 0.3673, 0.2963, 0.9338], ["Al", 0.4166, 0.8437, 0.512], ["O", 0.6286, 0.561, 0.8056], ["O", 0.8984, 0.1897, 0.8939], ["O", 0.9365, 0.3296, 0.6199], ["O", 0.596, 0.2499, 0.6092], ["Al", 0.4464, 0.473, 0.7038], ["O", 0.2882, 0.7091, 0.8201], ["O", 0.3308, 0.3173, 0.8794], ["Al", 0.1785, 0.0194, 0.843], ["O", 0.1836, 0.1617, 0.821], ["Al", 0.6818, 0.8424, 0.5633], ["Al", 0.276, 0.3342, 0.7503], ["O", 0.4561, 0.3985, 0.5741], ["O", 0.121, 0.6448, 0.6656], ["O", 0.9656, 0.0948, 0.8044]]}, "structure_after_r2scan": {"lattice_angstrom": [[11.361, 0.0, 0.0], [0.0, 11.361, 0.0], [0.0, 0.0, 32.096]], "sites_fractional": [["Ge", 0.9419, 0.9843, 0.4519], ["Ge", 0.2585, 0.2775, 0.4368], ["Ge", 0.0055, 0.5209, 0.4327], ["Ge", 0.2105, 0.7169, 0.4476], ["Ge", 0.504, 0.0149, 0.4359], ["Ge", 0.7065, 0.2231, 0.4439], ["Ge", 0.4676, 0.4805, 0.4482], ["Ge", 0.7585, 0.7654, 0.4343], ["Ge", 0.1239, 0.3841, 0.3931], ["Ge", 0.3685, 0.1321, 0.3963], ["Ge", 0.1126, 0.8818, 0.4086], ["Ge", 0.3654, 0.6245, 0.4024], ["Ge", 0.6145, 0.3798, 0.4026], ["Ge", 0.8606, 0.1289, 0.4009], ["Ge", 0.6187, 0.8788, 0.3946], ["Ge", 0.8755, 0.6372, 0.3915], ["Ge", 0.9968, 0.2474, 0.355], ["Ge", 0.2433, 0.9971, 0.3568], ["Ge", 0.0075, 0.7609, 0.3532], ["Ge", 0.253, 0.5044, 0.352], ["Ge", 0.5, 0.2538, 0.3539], ["Ge", 0.7501, 0.9998, 0.3529], ["Ge", 0.494, 0.7462, 0.3548], ["Ge", 0.7464, 0.4981, 0.3551], ["Ge", 0.125, 0.125, 0.3097], ["Ge", 0.375, 0.375, 0.3097], ["Ge", 0.125, 0.625, 0.3097], ["Ge", 0.375, 0.875, 0.3097], ["Ge", 0.625, 0.125, 0.3097], ["Ge", 0.875, 0.375, 0.3097], ["Ge", 0.625, 0.625, 0.3097], ["Ge", 0.875, 0.875, 0.3097], ["Ge", 0.0, 0.0, 0.2655], ["Ge", 0.25, 0.25, 0.2655], ["Ge", 0.0, 0.5, 0.2655], ["Ge", 0.25, 0.75, 0.2655], ["Ge", 0.5, 0.0, 0.2655], ["Ge", 0.75, 0.25, 0.2655], ["Ge", 0.5, 0.5, 0.2655], ["Ge", 0.75, 0.75, 0.2655], ["Ge", 0.125, 0.375, 0.2212], ["Ge", 0.375, 0.125, 0.2212], ["Ge", 0.125, 0.875, 0.2212], ["Ge", 0.375, 0.625, 0.2212], ["Ge", 0.625, 0.375, 0.2212], ["Ge", 0.875, 0.125, 0.2212], ["Ge", 0.625, 0.875, 0.2212], ["Ge", 0.875, 0.625, 0.2212], ["Ge", 0.0, 0.25, 0.177], ["Ge", 0.25, 0.0, 0.177], ["Ge", 0.0, 0.75, 0.177], ["Ge", 0.25, 0.5, 0.177], ["Ge", 0.5, 0.25, 0.177], ["Ge", 0.75, 0.0, 0.177], ["Ge", 0.5, 0.75, 0.177], ["Ge", 0.75, 0.5, 0.177], ["Ge", 0.125, 0.125, 0.1327], ["Ge", 0.375, 0.375, 0.1327], ["Ge", 0.125, 0.625, 0.1327], ["Ge", 0.375, 0.875, 0.1327], ["Ge", 0.625, 0.125, 0.1327], ["Ge", 0.875, 0.375, 0.1327], ["Ge", 0.625, 0.625, 0.1327], ["Ge", 0.875, 0.875, 0.1327], ["Ge", 0.0048, 0.9916, 0.0871], ["Ge", 0.2528, 0.2451, 0.0889], ["Ge", 0.9976, 0.5082, 0.0874], ["Ge", 0.2542, 0.7389, 0.0867], ["Ge", 0.496, 0.005, 0.0882], ["Ge", 0.7589, 0.2394, 0.0897], ["Ge", 0.5105, 0.4941, 0.0902], ["Ge", 0.7549, 0.7503, 0.0853], ["Ge", 0.1205, 0.3682, 0.0493], ["Ge", 0.3786, 0.1322, 0.0406], ["Ge", 0.1291, 0.8644, 0.042], ["Ge", 0.3799, 0.6017, 0.0445], ["Ge", 0.6444, 0.3741, 0.0484], ["Ge", 0.8689, 0.1056, 0.0422], ["Ge", 0.6228, 0.8833, 0.0448], ["Ge", 0.886, 0.6356, 0.0352], ["Ge", 0.992, 0.2462, 0.0057], ["Ge", 0.2679, 0.9793, 0.0007], ["Ge", 0.9975, 0.7848, 0.9835], ["Ge", 0.2452, 0.475, 0.0028], ["Ge", 0.5258, 0.2573, 0.0026], ["Ge", 0.7093, 0.0263, 0.9949], ["Ge", 0.527, 0.722, 0.0098], ["Ge", 0.7951, 0.4605, 0.0018], ["O", 0.946, 0.9285, 0.9577], ["O", 0.9085, 0.437, 0.4619], ["O", 0.7326, 0.4874, 0.9523], ["O", 0.8637, 0.1408, 0.661], ["O", 0.5616, 0.3211, 0.8121], ["Al", 0.6079, 0.6527, 0.849], ["Al", 0.2052, 0.4316, 0.8704], ["O", 0.9053, 0.428, 0.8966], ["O", 0.6511, 0.4598, 0.6085], ["Al", 0.3308, 0.6484, 0.8673], ["Al", 0.1247, 0.2792, 0.5236], ["Al", 0.7848, 0.0331, 0.5433], ["O", 0.1733, 0.4572, 0.7555], ["O", 0.9695, 0.7847, 0.7236], ["O", 0.6719, 0.5844, 0.8916], ["O", 0.7675, 0.6713, 0.7541], ["O", 0.713, 0.6263, 0.6626], ["Al", 0.0289, 0.3914, 0.75], ["Al", 0.8595, 0.3681, 0.5056], ["O", 0.2814, 0.6252, 0.5973], ["Al", 0.9694, 0.2906, 0.9152], ["Al", 0.8332, 0.8109, 0.7416], ["O", 0.696, 0.6718, 0.4703], ["Al", 0.7005, 0.4157, 0.8116], ["O", 0.9112, 0.0607, 0.5086], ["O", 0.8419, 0.9192, 0.8677], ["O", 0.3219, 0.4927, 0.8312], ["O", 0.5214, 0.7337, 0.95], ["Al", 0.9476, 0.4314, 0.58], ["Si", 0.4196, 0.064, 0.8986], ["O", 0.0695, 0.7655, 0.5796], ["Al", 0.0422, 0.0376, 0.5377], ["O", 0.1811, 0.606, 0.9845], ["Al", 0.0121, 0.6493, 0.6146], ["O", 0.4173, 0.1335, 0.5537], ["Al", 0.1844, 0.6646, 0.9354], ["Al", 0.5686, 0.1022, 0.573], ["O", 0.703, 0.3493, 0.8652], ["O", 0.6267, 0.153, 0.9837], ["O", 0.8206, 0.8874, 0.5616], ["O", 0.0974, 0.5178, 0.8331], ["Al", 0.4316, 0.4003, 0.8047], ["O", 0.1757, 0.9084, 0.8045], ["O", 0.798, 0.9099, 0.7838], ["Al", 0.5656, 0.94, 0.6497], ["O", 0.5087, 0.1456, 0.8722], ["O", 0.4826, 0.8718, 0.6906], ["O", 0.6536, 0.0659, 0.6627], ["O", 0.1361, 0.1509, 0.555], ["O", 0.6056, 0.112, 0.4613], ["O", 0.0378, 0.1885, 0.9547], ["O", 0.4712, 0.6873, 0.8637], ["O", 0.9792, 0.3325, 0.7989], ["O", 0.4173, 0.9331, 0.4702], ["Al", 0.3501, 0.0094, 0.5869], ["O", 0.7276, 0.1179, 0.8304], ["O", 0.8848, 0.5582, 0.6106], ["O", 0.0735, 0.5254, 0.5809], ["Al", 0.4148, 0.7365, 0.7103], ["O", 0.5323, 0.7318, 0.7475], ["O", 0.096, 0.2074, 0.6549], ["O", 0.3373, 0.2734, 0.7964], ["Al", 0.9516, 0.8676, 0.5908], ["Si", 0.4146, 0.8247, 0.9362], ["O", 0.3756, 0.872, 0.9824], ["O", 0.2341, 0.3657, 0.547], ["O", 0.2706, 0.7446, 0.5001], ["Al", 0.2371, 0.2975, 0.6554], ["O", 0.7197, 0.9836, 0.9431], ["O", 0.649, 0.6306, 0.0006], ["O", 0.4906, 0.0026, 0.609], ["O", 0.3099, 0.0534, 0.8639], ["O", 0.7142, 0.3227, 0.6737], ["O", 0.7585, 0.2593, 0.4938], ["Al", 0.6241, 0.2209, 0.8502], ["O", 0.5801, 0.5123, 0.7155], ["Al", 0.0462, 0.1922, 0.7921], ["Al", 0.7185, 0.0498, 0.7821], ["O", 0.1869, 0.9945, 0.9552], ["O", 0.737, 0.1336, 0.5831], ["Al", 0.6253, 0.6095, 0.7544], ["Al", 0.0526, 0.6624, 0.7185], ["O", 0.5107, 0.5366, 0.4969], ["O", 0.3726, 0.1368, 0.9378], ["O", 0.1229, 0.2484, 0.7472], ["O", 0.9072, 0.7763, 0.632], ["O", 0.3198, 0.8886, 0.5544], ["O", 0.051, 0.0132, 0.8825], ["Al", 0.8811, 0.6061, 0.7865], ["Al", 0.7812, 0.2868, 0.723], ["O", 0.0982, 0.9137, 0.5163], ["O", 0.9015, 0.3519, 0.9785], ["O", 0.8141, 0.4547, 0.5475], ["O", 0.8396, 0.5015, 0.8234], ["Al", 0.2466, 0.5917, 0.6487], ["O", 0.7721, 0.129, 0.7368], ["O", 0.225, 0.4399, 0.6362], ["O", 0.344, 0.8343, 0.7517], ["Al", 0.7561, 0.4555, 0.8995], ["O", 0.4868, 0.3393, 0.9584], ["Al", 0.603, 0.6507, 0.5113], ["Al", 0.2232, 0.4901, 0.5806], ["Al", 0.6778, 0.6439, 0.9452], ["O", 0.3568, 0.61, 0.688], ["O", 0.5326, 0.7807, 0.5291], ["O", 0.6921, 0.6717, 0.5581], ["Al", 0.6555, 0.4828, 0.6676], ["O", 0.0053, 0.0142, 0.5924], ["Al", 0.8854, 0.0772, 0.8551], ["Al", 0.3461, 0.2673, 0.5664], ["O", 0.2335, 0.9948, 0.6202], ["O", 0.2501, 0.373, 0.9615], ["O", 0.9735, 0.5459, 0.7461], ["O", 0.1035, 0.6107, 0.464], ["O", 0.8405, 0.8722, 0.464], ["O", 0.1695, 0.6909, 0.7557], ["Al", 0.2037, 0.5612, 0.7959], ["O", 0.0529, 0.7384, 0.9354], ["O", 0.9135, 0.7371, 0.8143], ["O", 0.2344, 0.5606, 0.8991], ["Al", 0.7787, 0.038, 0.6921], ["Si", 0.9586, 0.2527, 0.6605], ["Al", 0.974, 0.4257, 0.8453], ["Al", 0.8216, 0.8851, 0.9245], ["O", 0.7466, 0.3779, 0.7619], ["Al", 0.1826, 0.8122, 0.5434], ["Al", 0.1389, 0.1071, 0.6103], ["O", 0.395, 0.454, 0.7562], ["Al", 0.7642, 0.7654, 0.6527], ["O", 0.6549, 0.8388, 0.6214], ["O", 0.5792, 0.0012, 0.7672], ["O", 0.4628, 0.9317, 0.9081], ["O", 0.3637, 0.3691, 0.4632], ["O", 0.9877, 0.3335, 0.5357], ["O", 0.2818, 0.2164, 0.6132], ["Al", 0.5017, 0.8894, 0.7485], ["Si", 0.5334, 0.3767, 0.6093], ["O", 0.6336, 0.9853, 0.5417], ["Al", 0.7531, 0.5527, 0.5832], ["O", 0.9363, 0.3186, 0.7063], ["O", 0.084, 0.3362, 0.8788], ["Si", 0.8134, 0.8294, 0.8282], ["O", 0.7903, 0.7454, 0.9391], ["O", 0.3212, 0.3242, 0.6997], ["Al", 0.2971, 0.2016, 0.8422], ["Al", 0.713, 0.1968, 0.6342], ["O", 0.1629, 0.2244, 0.4758], ["Al", 0.0516, 0.035, 0.9365], ["O", 0.4946, 0.422, 0.6551], ["O", 0.6869, 0.7751, 0.8353], ["O", 0.7683, 0.8812, 0.6965], ["O", 0.3028, 0.757, 0.9144], ["Si", 0.2336, 0.7967, 0.7837], ["Al", 0.3562, 0.2912, 0.9351], ["Al", 0.4005, 0.8392, 0.511], ["O", 0.6088, 0.5496, 0.8055], ["O", 0.8844, 0.1795, 0.894], ["O", 0.9274, 0.3257, 0.6202], ["O", 0.5723, 0.2386, 0.6101], ["Al", 0.4305, 0.457, 0.704], ["O", 0.2635, 0.7018, 0.8205], ["O", 0.3143, 0.312, 0.8811], ["Al", 0.1599, 0.0097, 0.8451], ["O", 0.1617, 0.1524, 0.824], ["Al", 0.6619, 0.8333, 0.563], ["Al", 0.2625, 0.3276, 0.7511], ["O", 0.4368, 0.3899, 0.5745], ["O", 0.1021, 0.6377, 0.6652], ["O", 0.9481, 0.0841, 0.8055]]}, "definitions": "The barrier for holes is the channel's valence edge less the insulator's, and that for electrons is the insulator's conduction edge less the channel's. By our own rule, the glass's valence edge passes over one filled level for every 20 anions, which in oxides usually puts it 0.2 to 0.7 eV under the highest, and with nitrogen can put it further. Its conduction edge passes over up to as many empty levels that are spread over fewer than ten atoms.", "run_times": ["r²SCAN and HSE06 on the channel's crystal in our DFT code (8 atoms): 44 s on 16 vCPUs (Intel Xeon).", "melt, quench and vibrations of the glass with PET-MAD, 6 runs (125 atoms): 2,697 to 4,099 s each on 4 vCPUs (AMD EPYC).", "r²SCAN relaxation of the glass in our DFT code, 6 runs (125 atoms): 99 to 333 s each on 16 vCPUs (AMD EPYC, Intel Xeon).", "levels of the glass in our DFT code, once with HSE06 and twice with dielectric-dependent PBE0, 6 runs (125 atoms): 133 to 356 s each on 16 vCPUs (AMD EPYC, Intel Xeon).", "melt and quench of the insulator on the channel with PET-MAD, 10 runs (257 atoms): 643 to 1,427 s each on 16 vCPUs (AMD EPYC, Intel Xeon).", "r²SCAN relaxation of the stack in our DFT code, 10 runs (257 atoms): 237 to 560 s each on 16 vCPUs (AMD EPYC, Intel Xeon)."]}